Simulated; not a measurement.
{"formula": "CuCoF6", "space_group": "P-1", "property": "relaxed structure and formation energy", "method": {"name": "r²SCAN+U (U = 2.3 eV on Co)", "program": "dft", "known_error": "On oxides and halides with a U in our tests, it missed measured formation enthalpies by 0.03 eV per atom and volumes by 1% on average. Its competing phases and elements may have used any of our builds. Put on one zero, their energies agreed within 0.13 meV per atom in nine of ten, but about one magnetic run in fifty ended in another state."}, "notes": ["A learned potential took the relaxation's first steps, and DFT finished it. No distortion of lower symmetry was looked for, except any that an order of spins or orbitals brings, so the crystal may be unstable against one.", "The hull is built from a list of measured and predicted phases of these elements, in the same method. Most of those were relaxed by a learned potential and then loosely by DFT, which in a few left the potential's cell as it was.", "The energies of the metals with a U, and of O₂, F₂ and Cl₂, each have a shift that is fitted to measured formation enthalpies.", "In our tests on fluorides of Cr and Co, the method favoured the metal's higher valence by about 0.2 eV per metal atom, which bears on the energy above the hull.", "A label such as F1 counts that element's sites, in the structure's order.", "The formation energy is relative to fcc Cu, Co's fitted energy and F₂'s fitted energy.", "r²SCAN+U can choose the wrong magnetic order, or give one to a crystal that really has none.", "With a U, an order of the d orbitals can distort a crystal far more than it really does."], "caution": "Some of these results are doubtful; see the notes after them.", "values": {"formation_energy_eV_per_atom": -1.904, "energy_above_hull_meV_per_atom": 1, "band_gap_eV": 1.54, "gap_is_direct": false, "least_direct_gap_eV": 1.85, "density_g_per_cm3": 4.27, "volume_Å3_per_atom": 11.49, "magnetic_order": "ferrimagnetic", "kind_of_order_is_decided_in_this_method": true, "net_moment_μB_per_formula_unit": 2.0, "dimensions_of_bonding": 3, "is_polar": false, "nearest_neighbours_Å": {"Cu–F": 1.88, "Co–F": 1.89}, "neighbours": {"Cu": "6 F (2 at 1.88 and 4 at 1.89 Å) [CuF₆ octahedron]", "Co": "6 F (4 at 1.89 and 2 at 1.92 Å) [CoF₆ octahedron]", "F1": "1 Cu at 1.88 Å and 1 Co at 1.92 Å (Cu–F–Co 142°)", "F2": "1 Cu at 1.89 Å and 1 Co at 1.89 Å (Cu–F–Co 144°)", "F3": "1 Cu at 1.89 Å and 1 Co at 1.89 Å (Cu–F–Co 143°)"}, "shortest_distances_of_other_pairs_Å": {"Cu–Co": 3.58}, "lowest_mixture_of_other_formulas": [{"formula": "CoF3", "space_group": "C2/c", "share_of_atoms": 0.5, "formation_energy_eV_per_atom": -2.131}, {"formula": "CuF3", "space_group": "R-3c", "share_of_atoms": 0.5, "formation_energy_eV_per_atom": -1.678, "structure_is_from": "our own calculations"}], "energy_above_that_mixture_meV_per_atom": 1}, "structure": {"cell": {"a": 4.876, "b": 4.908, "c": 5.215, "alpha": 62.58, "beta": 62.31, "gamma": 60.71}, "sites": [["Cu", "1a", 0, 0, 0], ["Co", "1h", 0.5, 0.5, 0.5], ["F", "2i", 0.121, 0.7517, 0.7532], ["F", "2i", 0.2527, 0.6331, 0.2448], ["F", "2i", 0.3725, 0.1286, 0.7477]], "relaxed_in": "r²SCAN+U (U = 2.3 eV on Co)", "before_relaxation": {"source": "a calculated one from the Alexandria database", "space_group": "R-3", "cell": {"a": 4.858, "c": 13.12}, "sites": [["Cu", "3a", 0, 0, 0], ["Co", "3b", 0, 0, 0.5], ["F", "18f", 0.0102, 0.368, 0.2482]]}}, "notes_on_the_results": {"notes": ["The crystal's relaxation began in space group R-3 with 8 atoms in the primitive cell, and didn't keep that symmetry.", "Through its 6 F, Cu shares corners with 6 Co. Through its 6 F, Co shares corners with 6 Cu.", "Another structure of this formula, one from Alexandria in space group R-3, lies 31 meV per atom above the crystal.", "Occupations of the d shells' natural orbitals, out of 1 for each spin, with U = 2.3 eV on Co: Co, majority 1.00 × 2, 0.99, 0.97 × 2 and minority 1.00, 0.28, 0.24, 0.12, 0.11.", "The electrons with a U may settle in several states, and this is the lowest that a search found in this cell. The orbitals with a U have less symmetry than the starting structure, and the atoms were free to follow.", "The band gap runs from the top of the valence bands at Γ in the minority spin to the bottom of the conduction bands at a point near k = (0.39, 0.36, −0.04) in the other. The least direct gap within one spin lies at the zone-boundary point k = (0, 0.5, 0). Here k is in the reciprocal axes of the conventional cell.", "The crystal has moments on Cu, which has no U, and in our tests on such compounds the gap in r²SCAN+U was typically a third of HSE06's."]}, "run_times": {"relaxation_and_ground_state": ["The learned potential PET-OMat, first guess at the structure, which DFT may not use (8 atoms): 15 s on 4 vCPUs (AMD EPYC).", "r²SCAN+U single point (8 atoms, 98 k-points, spin-polarised): 18 s on 4 vCPUs (AMD EPYC).", "r²SCAN+U search for the lowest filling of the orbitals, 4 runs (8 atoms, 3×3×3 k-mesh, spin-polarised, light settings): 10 s to 2.3 min each on 4 vCPUs (AMD EPYC), summing to 4.8 min.", "r²SCAN+U single point, 19 runs (8 atoms): from 6 s (60 k-points, spin-polarised, light settings) to 17 s (98 k-points, spin-polarised) on 4 vCPUs (AMD EPYC), summing to 3.8 min.", "r²SCAN+U single point, 13 runs (spin-polarised): from 8 s (16 atoms, 72 k-points, light settings) to 15 s (32 atoms, 48 k-points, light settings) on 16 vCPUs (AMD EPYC), summing to 2.5 min.", "r²SCAN+U relaxation, 8 runs (spin-polarised): from 16 s (8 atoms, 6×6×6 k-mesh, 7 steps) to 33 s (32 atoms, 32 k-points, 7 steps) on 16 vCPUs (AMD EPYC), summing to 3.2 min.", "r²SCAN+U single point with band energies, 2 runs (8 atoms, 448 k-points, spin-polarised): 16 s (bands at 82 k-points) and 22 s (bands at 359 k-points) on 16 vCPUs (AMD EPYC).", "Together these used 2.3 vCPU-hours."]}}